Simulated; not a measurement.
{"material": "amorphous B₀.₆Mg₀.₄O₁.₃ on 4H-SiC", "family": "amorphous insulators on GaN and silicon carbide", "design": {"channel": "4H-SiC", "host": "B", "guest": "Mg", "share": 0.4, "nitrogen": 0}, "what": "one cell of amorphous B₀.₆Mg₀.₄O₁.₃", "formula": "Mg23B34O74", "method": "Quenched from the melt with the learned potential PET-MAD, which also gave the vibrations, and relaxed with its cell in r²SCAN (our DFT code). The gap with vibrations is from one snapshot, so its difference from the gap at rest is noisy. A gap is at Γ. It passes over one filled level for every 20 anions, and up to as many empty ones that are spread over fewer than ten atoms. The optical permittivity is from r²SCAN in VASP.", "check_against_measurements": {"summary": "Barriers for holes were compared with 18 photoemission values from three groups, mostly of simple oxides on GaN. A change of insulator within one group's values was 0.63 eV off, against 1.03 eV for predicting no change, but among the metal oxides alone it was hardly better than predicting no change. Barriers for electrons failed the same check (1.6 eV off, no better than no change), and oxynitrides, the interface's own dipole and the other properties are unchecked.", "properties": {"barrier for holes": {"bar": "missed, with an error in a change of 0.63 eV, where 0.5 was allowed and predicting no change gives 1.03", "least_change_taken_as_resolved": "0.65 eV"}}, "failed": {"barrier for electrons": "an error in a change of 1.63 eV, against a bar of 0.50 and 1.60 for predicting no change"}}, "known_limit": "Against 12 measured cases on GaN and SiC, ten of this method's conduction edges were within about 0.8 eV, as often high as low. MgO's was about 3 eV too low, and that of an oxide of Al and Ti 1.5 eV too high. So a change in the barrier for electrons between insulators was no better than predicting none.", "caveats": ["By our own rule, a cell is partly crystallised if its cations' strongest Bragg peak is over half a perfect crystal's. Glassy ones have 0.15 to 0.4 of it, and some lie between.", "The hybrid's gaps of these glasses can miss those of real films by about 2 eV either way. Silica's is 9.9 eV against a measured 8.9 (Afanas'ev and Stesmans, 2000), and MgO's barriers on GaN are 2.3 eV for holes and 0.1 for electrons, against a measured 1.2 and 2.8 (Supardan and colleagues, 2019)."], "quench_ps": 13.8, "partly_crystallised": false, "density_g_cm3": 2.114, "optical_permittivity_zz": 2.237, "gap_ev": {"r2scan": 5.027, "hse06": 6.107, "dielectric_dependent_pbe0": 8.782, "dielectric_dependent_pbe0_with_vibrations": 8.344}, "cations": {"B": {"anions_around": 2.941, "median_bond_angstrom": 1.377}, "Mg": {"anions_around": 4.957, "median_bond_angstrom": 2.031}}, "largest_force_left_ev_angstrom": 0.04, "structure_from_learned_potential": {"lattice_angstrom": [[11.954, 0.0, 0.0], [0.0, 11.954, 0.0], [0.0, 0.0, 11.954]], "sites_fractional": [["B", 0.5455, 0.3578, 0.2163], ["B", 0.6767, 0.7298, 0.8951], ["Mg", 0.8825, 0.6883, 0.7619], ["O", 0.7625, 0.7224, 0.1546], ["O", 0.7398, 0.175, 0.6756], ["B", 0.1888, 0.1392, 0.8298], ["B", 0.5066, 0.6514, 0.7885], ["B", 0.3372, 0.2543, 0.8436], ["Mg", 0.6781, 0.097, 0.5276], ["O", 0.5922, 0.4191, 0.1438], ["O", 0.6129, 0.4874, 0.5293], ["B", 0.0148, 0.7877, 0.4733], ["O", 0.3483, 0.5548, 0.5329], ["O", 0.735, 0.5486, 0.3219], ["O", 0.4966, 0.5562, 0.7193], ["O", 0.8567, 0.8317, 0.6958], ["O", 0.3477, 0.3824, 0.0899], ["O", 0.9467, 0.8809, 0.4713], ["Mg", 0.4767, 0.4861, 0.0267], ["O", 0.4556, 0.7784, 0.0853], ["B", 0.1158, 0.9628, 0.7821], ["O", 0.6065, 0.1184, 0.8715], ["Mg", 0.6962, 0.5653, 0.1571], ["O", 0.2654, 0.1858, 0.9087], ["O", 0.0414, 0.6674, 0.8104], ["B", 0.8708, 0.4417, 0.0062], ["O", 0.0102, 0.368, 0.7423], ["O", 0.2222, 0.7441, 0.8513], ["O", 0.7414, 0.9858, 0.6531], ["Mg", 0.1733, 0.7739, 0.3176], ["O", 0.1416, 0.0408, 0.8618], ["Mg", 0.8127, 0.9309, 0.3985], ["O", 0.2203, 0.612, 0.3416], ["B", 0.7602, 0.8714, 0.658], ["O", 0.5279, 0.9096, 0.2948], ["Mg", 0.5012, 0.6006, 0.5546], ["Mg", 0.012, 0.2155, 0.67], ["Mg", 0.2217, 0.6815, 0.5292], ["O", 0.3395, 0.0311, 0.6108], ["O", 0.6134, 0.676, 0.8137], ["B", 0.9325, 0.3582, 0.4429], ["B", 0.533, 0.4531, 0.769], ["O", 0.961, 0.2476, 0.5087], ["O", 0.6252, 0.2964, 0.5096], ["Mg", 0.2059, 0.3261, 0.0059], ["B", 0.6101, 0.097, 0.9735], ["O", 0.0004, 0.7718, 0.0368], ["O", 0.5181, 0.1163, 0.5846], ["O", 0.5253, 0.4375, 0.8769], ["B", 0.2671, 0.4932, 0.5809], ["B", 0.3109, 0.7388, 0.7722], ["B", 0.7727, 0.6372, 0.383], ["O", 0.1345, 0.4834, 0.0158], ["B", 0.4387, 0.0361, 0.5577], ["Mg", 0.8644, 0.685, 0.0356], ["B", 0.6166, 0.8203, 0.5223], ["O", 0.0806, 0.7755, 0.5673], ["B", 0.9978, 0.2918, 0.0357], ["O", 0.5331, 0.7496, 0.4901], ["O", 0.7665, 0.7484, 0.3504], ["B", 0.554, 0.9743, 0.3895], ["O", 0.6193, 0.7926, 0.9735], ["O", 0.1864, 0.4297, 0.1993], ["B", 0.8062, 0.0842, 0.683], ["O", 0.7699, 0.9081, 0.2396], ["O", 0.413, 0.7078, 0.8205], ["B", 0.6008, 0.3861, 0.5772], ["O", 0.4537, 0.9729, 0.463], ["B", 0.3139, 0.5986, 0.2838], ["B", 0.2673, 0.2263, 0.4017], ["O", 0.6472, 0.9178, 0.4638], ["B", 0.2705, 0.4324, 0.7657], ["B", 0.8725, 0.1982, 0.446], ["O", 0.3451, 0.233, 0.4741], ["O", 0.2699, 0.818, 0.4383], ["O", 0.5704, 0.3704, 0.6906], ["Mg", 0.5118, 0.2099, 0.4266], ["O", 0.2968, 0.7646, 0.6656], ["O", 0.3336, 0.62, 0.0587], ["O", 0.1905, 0.2156, 0.333], ["O", 0.5702, 0.6193, 0.0599], ["B", 0.1135, 0.5007, 0.126], ["O", 0.0252, 0.2872, 0.9217], ["O", 0.1512, 0.8315, 0.1699], ["O", 0.8189, 0.6273, 0.4884], ["O", 0.6767, 0.8008, 0.6185], ["O", 0.2931, 0.4007, 0.6561], ["O", 0.9188, 0.0777, 0.6916], ["Mg", 0.6335, 0.9958, 0.2096], ["B", 0.9776, 0.3669, 0.8491], ["O", 0.0405, 0.5635, 0.1786], ["O", 0.077, 0.2558, 0.1061], ["Mg", 0.9797, 0.9189, 0.631], ["Mg", 0.2408, 0.8995, 0.581], ["Mg", 0.0633, 0.528, 0.7051], ["O", 0.2166, 0.5261, 0.7908], ["O", 0.0159, 0.4036, 0.3767], ["O", 0.3638, 0.4988, 0.2525], ["Mg", 0.4211, 0.8197, 0.3785], ["Mg", 0.7229, 0.4118, 0.42], ["O", 0.9037, 0.3485, 0.0692], ["O", 0.3015, 0.3648, 0.8558], ["O", 0.5053, 0.3003, 0.293], ["O", 0.5992, 0.0834, 0.3663], ["O", 0.0299, 0.7185, 0.3821], ["Mg", 0.5786, 0.1965, 0.7316], ["O", 0.9042, 0.4442, 0.8938], ["Mg", 0.0614, 0.5595, 0.3431], ["Mg", 0.2207, 0.5984, 0.9392], ["O", 0.4124, 0.2181, 0.7726], ["B", 0.5494, 0.7297, 0.0397], ["B", 0.3836, 0.6975, 0.1239], ["O", 0.0655, 0.8641, 0.8176], ["O", 0.1737, 0.1911, 0.7298], ["Mg", 0.0813, 0.3116, 0.2596], ["O", 0.7878, 0.7156, 0.8933], ["O", 0.9107, 0.5707, 0.6521], ["B", 0.7646, 0.7934, 0.2409], ["O", 0.6142, 0.0789, 0.0768], ["B", 0.106, 0.7579, 0.8217], ["B", 0.8676, 0.5452, 0.5527], ["B", 0.0736, 0.8028, 0.1048], ["O", 0.1283, 0.9774, 0.6717], ["O", 0.8414, 0.2899, 0.3785], ["B", 0.3029, 0.4338, 0.1786], ["O", 0.8666, 0.4362, 0.5099], ["O", 0.1588, 0.5266, 0.5685], ["O", 0.8158, 0.5265, 0.0513], ["O", 0.3674, 0.697, 0.243], ["O", 0.8279, 0.0963, 0.4495], ["Mg", 0.3163, 0.1926, 0.641]]}, "structure_after_r2scan": {"lattice_angstrom": [[11.603, 0.182, 0.184], [0.182, 11.466, -0.363], [0.184, -0.363, 12.479]], "sites_fractional": [["B", 0.6108, 0.3642, 0.2168], ["B", 0.6748, 0.7521, 0.9219], ["Mg", 0.8546, 0.6852, 0.7646], ["O", 0.7914, 0.7216, 0.1619], ["O", 0.717, 0.1891, 0.7127], ["B", 0.2086, 0.1323, 0.8296], ["B", 0.5064, 0.691, 0.7964], ["B", 0.3537, 0.2491, 0.8461], ["Mg", 0.6542, 0.1185, 0.5612], ["O", 0.6291, 0.4051, 0.1276], ["O", 0.6171, 0.4913, 0.5229], ["B", 0.0061, 0.7781, 0.4867], ["O", 0.3527, 0.5515, 0.5545], ["O", 0.7458, 0.5446, 0.3188], ["O", 0.5096, 0.5887, 0.7262], ["O", 0.8189, 0.8261, 0.6983], ["O", 0.3745, 0.3733, 0.07], ["O", 0.9321, 0.8738, 0.4871], ["Mg", 0.5165, 0.4569, 0.0171], ["O", 0.4315, 0.7756, 0.0896], ["B", 0.1046, 0.9705, 0.7697], ["O", 0.6102, 0.2337, 0.9493], ["Mg", 0.7122, 0.5705, 0.1606], ["O", 0.2856, 0.176, 0.9083], ["O", 0.0182, 0.6684, 0.8068], ["B", 0.8721, 0.4304, 0.994], ["O", 0.0091, 0.3423, 0.7349], ["O", 0.2032, 0.7465, 0.8376], ["O", 0.7076, 0.9951, 0.6677], ["Mg", 0.1652, 0.7553, 0.3253], ["O", 0.1561, 0.0305, 0.8514], ["Mg", 0.8012, 0.9323, 0.4127], ["O", 0.2297, 0.5845, 0.3542], ["B", 0.7233, 0.8745, 0.6627], ["O", 0.544, 0.8876, 0.2852], ["Mg", 0.5036, 0.6149, 0.5607], ["Mg", 0.0276, 0.1796, 0.6644], ["Mg", 0.2195, 0.6745, 0.5321], ["O", 0.3021, 0.0564, 0.5623], ["O", 0.6108, 0.7182, 0.8333], ["B", 0.9483, 0.3367, 0.437], ["B", 0.5461, 0.4804, 0.7605], ["O", 0.9662, 0.2332, 0.5143], ["O", 0.6415, 0.2899, 0.5168], ["Mg", 0.2156, 0.3183, 0.0053], ["B", 0.6283, 0.1621, 0.0195], ["O", 0.0435, 0.7269, 0.0274], ["O", 0.4817, 0.1399, 0.5471], ["O", 0.5498, 0.4493, 0.8613], ["B", 0.2704, 0.4866, 0.5968], ["B", 0.2988, 0.762, 0.7677], ["B", 0.7769, 0.6371, 0.3841], ["O", 0.1224, 0.4713, 0.0212], ["B", 0.4055, 0.0565, 0.5108], ["Mg", 0.878, 0.6838, 0.0299], ["B", 0.5917, 0.83, 0.5172], ["O", 0.0719, 0.7728, 0.5771], ["B", 0.9993, 0.2727, 0.0172], ["O", 0.5153, 0.7534, 0.4775], ["O", 0.7739, 0.7511, 0.3526], ["B", 0.5506, 0.9734, 0.3709], ["O", 0.6166, 0.7979, 0.0133], ["O", 0.2038, 0.4028, 0.1788], ["B", 0.7818, 0.0894, 0.7051], ["O", 0.7924, 0.9134, 0.2527], ["O", 0.4054, 0.7494, 0.8167], ["B", 0.611, 0.3916, 0.5735], ["O", 0.4328, 0.9843, 0.4227], ["B", 0.3143, 0.5863, 0.2812], ["B", 0.285, 0.21, 0.3441], ["O", 0.628, 0.9282, 0.4672], ["B", 0.2651, 0.4249, 0.7757], ["B", 0.871, 0.1863, 0.461], ["O", 0.365, 0.2581, 0.3941], ["O", 0.2596, 0.8101, 0.4398], ["O", 0.5777, 0.3916, 0.6828], ["Mg", 0.5294, 0.2228, 0.4075], ["O", 0.2877, 0.7878, 0.6664], ["O", 0.2772, 0.6431, 0.0653], ["O", 0.2051, 0.1672, 0.291], ["O", 0.5658, 0.6132, 0.0763], ["B", 0.1179, 0.4872, 0.1294], ["O", 0.03, 0.2647, 0.9072], ["O", 0.1213, 0.8251, 0.1948], ["O", 0.8083, 0.6304, 0.4902], ["O", 0.6372, 0.8086, 0.616], ["O", 0.3016, 0.3942, 0.6684], ["O", 0.8959, 0.073, 0.7079], ["Mg", 0.6487, 0.9879, 0.2063], ["B", 0.9803, 0.3438, 0.839], ["O", 0.0511, 0.5506, 0.1981], ["O", 0.0779, 0.2366, 0.0851], ["Mg", 0.9551, 0.9081, 0.6446], ["Mg", 0.2195, 0.9087, 0.5703], ["Mg", 0.0465, 0.5118, 0.705], ["O", 0.1909, 0.512, 0.802], ["O", 0.0385, 0.3664, 0.3693], ["O", 0.3782, 0.4926, 0.2328], ["Mg", 0.4117, 0.8178, 0.3652], ["Mg", 0.7287, 0.4028, 0.409], ["O", 0.8979, 0.3321, 0.05], ["O", 0.311, 0.3644, 0.8596], ["O", 0.6023, 0.3321, 0.3105], ["O", 0.5988, 0.0797, 0.343], ["O", 0.0277, 0.6978, 0.4012], ["Mg", 0.5972, 0.2705, 0.799], ["O", 0.9049, 0.4298, 0.8855], ["Mg", 0.0659, 0.5329, 0.3531], ["Mg", 0.1731, 0.6084, 0.9432], ["O", 0.439, 0.2129, 0.7788], ["B", 0.5377, 0.7272, 0.0614], ["B", 0.3485, 0.7031, 0.1252], ["O", 0.0444, 0.8708, 0.7926], ["O", 0.2008, 0.1888, 0.7393], ["Mg", 0.0932, 0.2767, 0.2383], ["O", 0.7893, 0.7342, 0.9106], ["O", 0.8911, 0.5636, 0.6493], ["B", 0.786, 0.7951, 0.2495], ["O", 0.6447, 0.0938, 0.0921], ["B", 0.0865, 0.7602, 0.8091], ["B", 0.8623, 0.5449, 0.5466], ["B", 0.0857, 0.773, 0.1125], ["O", 0.1011, 0.0007, 0.6666], ["O", 0.8534, 0.2675, 0.3824], ["B", 0.3228, 0.4213, 0.1599], ["O", 0.8826, 0.4387, 0.4883], ["O", 0.1582, 0.5155, 0.5818], ["O", 0.8213, 0.5258, 0.0414], ["O", 0.3421, 0.6974, 0.2423], ["O", 0.809, 0.0943, 0.4807], ["Mg", 0.3431, 0.2043, 0.6455]]}, "run_times": ["r²SCAN and HSE06 on the channel's crystal in our DFT code (8 atoms): 8 s on 16 vCPUs (Intel Xeon).", "melt, quench and vibrations of the glass with PET-MAD, 6 runs (131 atoms): 1,390 to 1,945 s each on 4 vCPUs (Intel Xeon).", "r²SCAN relaxation of the glass in our DFT code, 6 runs (131 atoms): 235 to 825 s each on 16 vCPUs (AMD EPYC).", "levels of the glass in our DFT code, once with HSE06 and twice with dielectric-dependent PBE0, 6 runs (131 atoms): 247 to 643 s each on 16 vCPUs (AMD EPYC, Intel Xeon).", "melt and quench of the insulator on the channel with PET-MAD, 10 runs (302 atoms): 1,370 to 2,985 s each on 16 vCPUs (AMD EPYC, Intel Xeon).", "r²SCAN relaxation of the stack in our DFT code, 10 runs (398 atoms): 210 to 527 s each on 16 vCPUs (AMD EPYC, Intel Xeon)."]}